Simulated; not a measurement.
{"material": "amorphous AlLuO₃ on Si", "family": "amorphous insulators on silicon, germanium and other cubic channels", "design": {"channel": "Si", "host": "Al", "guest": "Lu", "share": 0.5, "nitrogen": 0}, "what": "one cell of amorphous AlLuO₃", "formula": "Al22Lu22O66", "method": "Quenched from the melt with the learned potential PET-MAD, which also gave the vibrations, and relaxed with its cell in r²SCAN (our DFT code). The gap with vibrations is from one snapshot, so its difference from the gap at rest is noisy. A gap is at Γ. It passes over one filled level for every 20 anions, and up to as many empty ones that are spread over fewer than ten atoms. The optical permittivity is from r²SCAN in VASP.", "check_against_measurements": {"summary": "This method failed its check, against internal photoemission from one group on 12 channels and photoemission from seven groups on silicon. Between channels, a change in the insulator's conduction edge over the channel's valence edge was 0.68 eV off (root mean square), where 0.5 was allowed and predicting no change gives 0.70. A change of insulator was 0.69 eV off for electrons, against 0.64, and 0.87 for holes, against 0.92. Without silica, both were about twice as far off as predicting no change. Against internal photoemission, the conduction edges of insulators other than silica lay 0.5 eV too low on silicon, on average, and 0.5 eV too high on germanium. Barriers for holes were 0.7 eV too high on average, and Al₂O₃'s and HfO₂'s on silicon 0.9 to 2.3 eV too high. Nine of the alloy channels weren't compared, SiGe among them. The channel's gap, which the barrier for electrons subtracts, is unchecked, as are the density, the permittivity and the bonds.", "properties": {}}, "caveats": ["By our own rule, a cell is partly crystallised if its cations' strongest Bragg peak is over half a perfect crystal's. Glassy ones have 0.15 to 0.4 of it, and some lie between.", "The hybrid's gaps of these glasses can miss those of real films by about 2 eV either way. Silica's is 9.9 eV against a measured 8.9 (Afanas'ev and Stesmans, 2000)."], "quench_ps": 13.8, "partly_crystallised": false, "density_g_cm3": 6.291, "optical_permittivity_zz": 3.128, "gap_ev": {"r2scan": 4.054, "hse06": 5.171, "dielectric_dependent_pbe0": 6.574, "dielectric_dependent_pbe0_with_vibrations": 6.313}, "cations": {"Al": {"anions_around": 4.318, "median_bond_angstrom": 1.786}, "Lu": {"anions_around": 6.136, "median_bond_angstrom": 2.244}}, "largest_force_left_ev_angstrom": 0.022, "structure_from_learned_potential": {"lattice_angstrom": [[11.364, 0.0, 0.0], [0.0, 11.364, 0.0], [0.0, 0.0, 11.364]], "sites_fractional": [["O", 0.3603, 0.9783, 0.1571], ["O", 0.1032, 0.2294, 0.0799], ["O", 0.15, 0.1156, 0.7696], ["Lu", 0.6264, 0.3109, 0.1393], ["O", 0.574, 0.9934, 0.5869], ["Al", 0.7649, 0.08, 0.3049], ["O", 0.0619, 0.0414, 0.5314], ["O", 0.8218, 0.5788, 0.6933], ["O", 0.5556, 0.4688, 0.2796], ["Lu", 0.3252, 0.2021, 0.7145], ["O", 0.3844, 0.827, 0.5245], ["Al", 0.49, 0.6093, 0.2371], ["O", 0.9056, 0.3472, 0.437], ["O", 0.0673, 0.858, 0.9432], ["Al", 0.0327, 0.0859, 0.6719], ["O", 0.8205, 0.8034, 0.6431], ["Al", 0.5494, 0.0817, 0.7105], ["Lu", 0.8212, 0.4066, 0.5962], ["Al", 0.0003, 0.1205, 0.1355], ["Al", 0.198, 0.5751, 0.2923], ["Al", 0.6419, 0.7851, 0.3262], ["O", 0.463, 0.6414, 0.0905], ["O", 0.4217, 0.2972, 0.179], ["Al", 0.4114, 0.3969, 0.2913], ["O", 0.0385, 0.97, 0.1653], ["O", 0.0167, 0.6867, 0.5938], ["O", 0.9235, 0.7493, 0.1453], ["O", 0.4908, 0.7498, 0.3006], ["O", 0.1552, 0.2084, 0.3959], ["O", 0.6742, 0.6337, 0.9543], ["O", 0.1699, 0.4148, 0.8277], ["Al", 0.0897, 0.1486, 0.9239], ["O", 0.1821, 0.9465, 0.3596], ["O", 0.282, 0.6174, 0.7027], ["O", 0.2166, 0.5791, 0.9787], ["O", 0.1589, 0.8629, 0.6855], ["Lu", 0.8418, 0.1897, 0.8218], ["Lu", 0.9837, 0.8349, 0.7633], ["Lu", 0.5101, 0.4071, 0.5568], ["O", 0.4194, 0.613, 0.8832], ["Lu", 0.7184, 0.7053, 0.7833], ["O", 0.4589, 0.9824, 0.3637], ["O", 0.5275, 0.1285, 0.0437], ["O", 0.1487, 0.464, 0.3983], ["O", 0.8487, 0.7879, 0.8906], ["Lu", 0.2653, 0.941, 0.8129], ["O", 0.3702, 0.3513, 0.4324], ["Al", 0.2149, 0.3381, 0.4628], ["Lu", 0.3549, 0.1848, 0.0428], ["O", 0.6485, 0.1615, 0.2523], ["O", 0.7398, 0.3163, 0.7356], ["O", 0.3882, 0.2644, 0.8812], ["O", 0.3179, 0.0758, 0.5453], ["Lu", 0.963, 0.1797, 0.4391], ["Al", 0.1942, 0.0675, 0.4539], ["O", 0.5098, 0.23, 0.6654], ["Lu", 0.0843, 0.4094, 0.0038], ["Al", 0.9761, 0.5835, 0.7052], ["Al", 0.5368, 0.5692, 0.9728], ["O", 0.2021, 0.3113, 0.6161], ["O", 0.0624, 0.6416, 0.8181], ["O", 0.5431, 0.7246, 0.7045], ["Lu", 0.9635, 0.4746, 0.3277], ["Lu", 0.2085, 0.7294, 0.5692], ["O", 0.5194, 0.4669, 0.7348], ["Lu", 0.2053, 0.9189, 0.073], ["O", 0.4122, 0.034, 0.7618], ["O", 0.9011, 0.1396, 0.2514], ["O", 0.6982, 0.9296, 0.3036], ["Lu", 0.5437, 0.013, 0.1981], ["Al", 0.3326, 0.6851, 0.0102], ["O", 0.0123, 0.2766, 0.8658], ["O", 0.4515, 0.589, 0.5487], ["Al", 0.6588, 0.0907, 0.9745], ["O", 0.7257, 0.2327, 0.981], ["O", 0.3467, 0.5387, 0.2681], ["O", 0.8471, 0.5866, 0.4273], ["Al", 0.8781, 0.7105, 0.522], ["Al", 0.7088, 0.5174, 0.3457], ["Lu", 0.8873, 0.9058, 0.0285], ["Al", 0.5103, 0.7317, 0.5513], ["Al", 0.2034, 0.5639, 0.8231], ["Al", 0.0787, 0.3318, 0.7202], ["O", 0.1762, 0.7092, 0.3742], ["O", 0.9229, 0.0151, 0.7509], ["O", 0.2216, 0.0691, 0.9636], ["Lu", 0.5746, 0.3214, 0.8384], ["Al", 0.4355, 0.9799, 0.5134], ["O", 0.967, 0.2253, 0.6481], ["O", 0.6714, 0.4418, 0.4796], ["Lu", 0.0592, 0.6787, 0.0243], ["O", 0.7992, 0.0908, 0.4549], ["O", 0.7916, 0.4535, 0.2232], ["O", 0.8944, 0.8306, 0.4234], ["O", 0.3131, 0.8226, 0.9428], ["Al", 0.441, 0.6022, 0.7261], ["Lu", 0.0332, 0.835, 0.3033], ["O", 0.0031, 0.4468, 0.6552], ["O", 0.6424, 0.7699, 0.479], ["O", 0.9427, 0.5273, 0.0039], ["Lu", 0.746, 0.9292, 0.5246], ["O", 0.6589, 0.085, 0.8185], ["O", 0.229, 0.7446, 0.1469], ["Lu", 0.332, 0.8503, 0.3056], ["Lu", 0.7981, 0.6047, 0.0933], ["O", 0.6817, 0.6529, 0.2556], ["O", 0.5704, 0.4236, 0.9997], ["O", 0.9532, 0.0879, 0.9861], ["O", 0.7107, 0.9752, 0.0598], ["O", 0.0892, 0.5346, 0.1865]]}, "structure_after_r2scan": {"lattice_angstrom": [[11.079, -0.292, -0.093], [-0.292, 11.577, -0.252], [-0.093, -0.252, 11.329]], "sites_fractional": [["O", 0.3792, 0.8664, 0.1433], ["O", 0.0963, 0.2381, 0.0829], ["O", 0.1486, 0.1084, 0.7775], ["Lu", 0.6361, 0.3163, 0.1525], ["O", 0.5837, 0.0048, 0.5797], ["Al", 0.7543, 0.0736, 0.2982], ["O", 0.0717, 0.0427, 0.5207], ["O", 0.8316, 0.5625, 0.7046], ["O", 0.554, 0.4709, 0.2913], ["Lu", 0.33, 0.1968, 0.7041], ["O", 0.3891, 0.8316, 0.5241], ["Al", 0.4922, 0.6055, 0.2433], ["O", 0.9045, 0.3384, 0.443], ["O", 0.063, 0.8845, 0.941], ["Al", 0.0375, 0.0824, 0.6633], ["O", 0.8235, 0.7823, 0.646], ["Al", 0.5545, 0.0915, 0.7042], ["Lu", 0.827, 0.3957, 0.6068], ["Al", 0.988, 0.129, 0.1324], ["Al", 0.1958, 0.5583, 0.3113], ["Al", 0.6474, 0.787, 0.3292], ["O", 0.4483, 0.6451, 0.1002], ["O", 0.4303, 0.2963, 0.1815], ["Al", 0.4089, 0.3952, 0.2953], ["O", 0.0175, 0.9804, 0.1628], ["O", 0.0199, 0.6809, 0.5923], ["O", 0.9078, 0.7539, 0.1365], ["O", 0.49, 0.7335, 0.3299], ["O", 0.1578, 0.2091, 0.3915], ["O", 0.66, 0.6458, 0.9584], ["O", 0.1792, 0.4335, 0.8404], ["Al", 0.0902, 0.1565, 0.9304], ["O", 0.1899, 0.9562, 0.3253], ["O", 0.2868, 0.6194, 0.697], ["O", 0.2124, 0.5996, 0.0008], ["O", 0.163, 0.8705, 0.6847], ["Lu", 0.8467, 0.1801, 0.8158], ["Lu", 0.9863, 0.8341, 0.7584], ["Lu", 0.5189, 0.4115, 0.5574], ["O", 0.4076, 0.5905, 0.8719], ["Lu", 0.7179, 0.6836, 0.7812], ["O", 0.4553, 0.9759, 0.3494], ["O", 0.4902, 0.0897, 0.0266], ["O", 0.1466, 0.4597, 0.4185], ["O", 0.8583, 0.7744, 0.889], ["Lu", 0.2652, 0.9469, 0.8248], ["O", 0.3707, 0.3515, 0.4355], ["Al", 0.2144, 0.3377, 0.4709], ["Lu", 0.3612, 0.2116, 0.0266], ["O", 0.6394, 0.1508, 0.2384], ["O", 0.7505, 0.3103, 0.7476], ["O", 0.401, 0.2782, 0.8685], ["O", 0.3282, 0.0793, 0.5307], ["Lu", 0.963, 0.1762, 0.438], ["Al", 0.2011, 0.0699, 0.4354], ["O", 0.5191, 0.2376, 0.6644], ["Lu", 0.0866, 0.4281, 0.0152], ["Al", 0.99, 0.581, 0.7056], ["Al", 0.519, 0.5748, 0.9796], ["O", 0.2073, 0.3088, 0.6235], ["O", 0.0805, 0.6534, 0.815], ["O", 0.5465, 0.7332, 0.7023], ["Lu", 0.9567, 0.4613, 0.3312], ["Lu", 0.2126, 0.7293, 0.5768], ["O", 0.5541, 0.4881, 0.7324], ["Lu", 0.1963, 0.9363, 0.0889], ["O", 0.4139, 0.0401, 0.7569], ["O", 0.8902, 0.1504, 0.2483], ["O", 0.6961, 0.9208, 0.273], ["Lu", 0.5371, 0.9867, 0.1766], ["Al", 0.3156, 0.7248, 0.0583], ["O", 0.0222, 0.2792, 0.8672], ["O", 0.4624, 0.5885, 0.5455], ["Al", 0.6365, 0.0905, 0.9657], ["O", 0.6935, 0.2368, 0.985], ["O", 0.3432, 0.5296, 0.2704], ["O", 0.8501, 0.5903, 0.4171], ["Al", 0.8842, 0.7117, 0.5159], ["Al", 0.7077, 0.5203, 0.3496], ["Lu", 0.8719, 0.9069, 0.0249], ["Al", 0.5151, 0.7364, 0.5446], ["Al", 0.2389, 0.5791, 0.8426], ["Al", 0.0903, 0.3414, 0.7319], ["O", 0.1807, 0.7001, 0.3801], ["O", 0.9089, 0.0035, 0.714], ["O", 0.2236, 0.0814, 0.9804], ["Lu", 0.5879, 0.3432, 0.8428], ["Al", 0.4441, 0.9825, 0.5019], ["O", 0.9693, 0.2175, 0.65], ["O", 0.6823, 0.4397, 0.4809], ["Lu", 0.0467, 0.6986, 0.9997], ["O", 0.7989, 0.0758, 0.4468], ["O", 0.7829, 0.4476, 0.2245], ["O", 0.9019, 0.8323, 0.4277], ["O", 0.2871, 0.817, 0.9427], ["Al", 0.4488, 0.6048, 0.7172], ["Lu", 0.0257, 0.831, 0.2859], ["O", 0.0136, 0.4434, 0.6586], ["O", 0.6541, 0.7873, 0.4832], ["O", 0.9382, 0.534, 0.0029], ["Lu", 0.7688, 0.9363, 0.558], ["O", 0.6662, 0.0799, 0.8119], ["O", 0.1727, 0.7632, 0.1544], ["Lu", 0.3269, 0.8283, 0.3177], ["Lu", 0.7869, 0.5996, 0.0904], ["O", 0.6769, 0.6506, 0.2563], ["O", 0.5764, 0.4408, 0.017], ["O", 0.942, 0.0931, 0.9775], ["O", 0.6984, 0.9796, 0.0408], ["O", 0.0894, 0.5064, 0.2012]]}, "run_times": ["r²SCAN and HSE06 on the channel's crystal in our DFT code (8 atoms): 26 s on 16 vCPUs (Intel Xeon).", "melt, quench and vibrations of the glass with PET-MAD, 6 runs (110 atoms): 2,992 to 3,443 s each on 4 vCPUs (AMD EPYC).", "r²SCAN relaxation of the glass in our DFT code, 6 runs (110 atoms): 153 to 963 s each on 16 vCPUs (AMD EPYC, Intel Xeon).", "levels of the glass in our DFT code, once with HSE06 and twice with dielectric-dependent PBE0, 6 runs (110 atoms): 305 to 1,086 s each on 16 vCPUs (AMD EPYC, Intel Xeon).", "melt and quench of the insulator on the channel with PET-MAD, 10 runs (224 atoms): 840 to 2,180 s each on 16 vCPUs (AMD EPYC, Intel Xeon).", "r²SCAN relaxation of the stack in our DFT code, 10 runs (224 atoms): 108 to 184 s each on 16 vCPUs (AMD EPYC, Intel Xeon)."]}